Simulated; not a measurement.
{"formula": "Cs2BeVS4", "space_group": "Fddd", "property": "relaxed structure and formation energy", "method": {"name": "r²SCAN+rVV10", "program": "dft"}, "notes": ["A learned potential took the relaxation's first steps, and DFT finished it. No distortion of lower symmetry was looked for, except any that an order of spins or orbitals brings, so the crystal may be unstable against one.", "The hull is built from a list of measured and predicted phases of these elements, in the same method. Most of those were relaxed by a learned potential and then loosely by DFT, which in a few left the potential's cell as it was.", "In our tests the cohesive energies of 22 transition metals missed by 0.4 eV per atom on average, and a compound carries its elements' errors in proportion.", "The states at the Fermi level are averaged over about 0.1 eV.", "The formation energy is relative to bcc Cs, hcp Be, bcc V and orthorhombic S₈.", "Our list of phases has no other structure of this formula, so none was compared.", "Without a U, r²SCAN+rVV10 can turn an insulating sulfide or selenide with moments into a metal, as r²SCAN did GaV₄S₈ in our tests, though most such metals had no gap in HSE06 either.", "r²SCAN+rVV10 can give a metal moments that are too large, or that the real one lacks, and can choose the wrong order."], "caution": "Some of these results are doubtful; see the notes after them.", "values": {"formation_energy_eV_per_atom": -1.343, "energy_above_hull_meV_per_atom": 46, "cohesive_energy_eV_per_atom": 4.18, "band_gap_eV": 0.0, "states_at_fermi_level_per_eV_per_atom": 0.36, "unenhanced_sommerfeld_coefficient_mJ_per_K2_per_mol_of_atoms": 0.85, "density_g_per_cm3": 3.31, "volume_Å3_per_atom": 28.47, "magnetic_order": "ferromagnetic", "kind_of_order_is_decided_in_this_method": false, "net_moment_μB_per_formula_unit": 1.0, "dimensions_of_bonding": 3, "is_polar": false, "nearest_neighbours_Å": {"Be–S": 2.13, "V–S": 2.2, "Cs–S": 3.54}, "neighbours": {"Cs": "8 S at 3.54 to 3.72 Å", "Be": "4 S at 2.13 Å [BeS₄ tetrahedron, angles 104 to 113°]", "V": "4 S at 2.20 Å [VS₄ tetrahedron, angles 99 to 115°]", "S": "1 Be at 2.13 Å, 1 V at 2.20 Å and 4 Cs at 3.54 to 3.72 Å"}, "shortest_distances_of_other_pairs_Å": {"Be–V": 2.74}, "lowest_mixture_of_other_formulas": [{"formula": "Cs3VS4", "space_group": "Pnma", "share_of_atoms": 0.667, "formation_energy_eV_per_atom": -1.453, "structure_is_from": "the Materials Project"}, {"formula": "BeS", "space_group": "F-43m", "share_of_atoms": 0.25, "formation_energy_eV_per_atom": -1.237, "structure_is_from": "the Materials Project"}, {"formula": "VS", "space_group": "P6_3/mmc", "share_of_atoms": 0.083, "formation_energy_eV_per_atom": -1.338, "structure_is_from": "the Materials Project"}], "energy_above_that_mixture_meV_per_atom": 46}, "structure": {"origin_choice": 2, "cell": {"a": 5.473, "b": 13.649, "c": 24.389}, "sites": [["Cs", "16g", 0.125, 0.125, 0.3008], ["Be", "8a", 0.125, 0.125, 0.125], ["V", "8b", 0.125, 0.125, 0.625], ["S", "32h", 0.1151, 0.2872, 0.4232]], "relaxed_in": "r²SCAN+rVV10", "before_relaxation": {"source": "a calculated one from the Alexandria database", "space_group": "Fddd", "origin_choice": 2, "cell": {"a": 5.488, "b": 14.133, "c": 25.068}, "sites": [["Cs", "16g", 0.125, 0.125, 0.3008], ["Be", "8a", 0.125, 0.125, 0.125], ["V", "8b", 0.125, 0.125, 0.625], ["S", "32h", 0.1134, 0.2897, 0.422]]}}, "notes_on_the_results": {"notes": ["Through its 4 S, Be shares edges with 2 V. Through its 4 S, V shares edges with 2 Be. That count leaves out Cs.", "The magnetic order is undecided, since the lowest states are too close to rank with confidence."], "on_the_method": {"known_error": "On compounds with a large volume per atom in our tests, it missed measured formation enthalpies by 0.06 eV per atom and volumes by 1.7% on average. Its competing phases and elements may have used any of our builds. Put on one zero, their energies agreed within 0.13 meV per atom in nine of ten, but about one magnetic run in fifty ended in another state."}}, "run_times": {"relaxation_and_ground_state": ["The learned potential PET-OMat, first guess at the structure, which DFT may not use (16 atoms): 10 s on 4 vCPUs (AMD EPYC).", "r²SCAN+rVV10 single point, 2 runs (16 atoms): 23 s (20 k-points, spin-polarised) and 27 s (80 k-points, light settings) on 4 vCPUs (Intel Xeon).", "r²SCAN+rVV10 single point, 10 runs (spin-polarised): from 7 s (16 atoms, 80 k-points, light settings) to 86 s (32 atoms, 120 k-points) on 16 vCPUs, summing to 5.5 min.", "r²SCAN+rVV10 relaxation (16 atoms, 80 k-points, spin-polarised, 6 steps): 31 s on 16 vCPUs (Intel Xeon).", "r²SCAN+rVV10 single point with band energies, 2 runs (16 atoms, 240 k-points, spin-polarised): 35 s (bands at 15 k-points) and 1.8 min (bands at 130 k-points) on 16 vCPUs.", "Together these used 2.3 vCPU-hours."]}}